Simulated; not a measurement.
{"formula": "CuScS2", "space_group": "P3m1", "property": "point defect", "of": {"defect": "interstitial Cu"}, "method": {"name": "HSE06 supercell at one k-point, with the atoms held where r²SCAN left them after a search in PBEsol, and corrected for its size", "program": "VASP 6.6.1, with our DFT code for the band gap and the permittivities, and pydefect 0.10.1 for the correction", "known_error": "This sort of defect wasn't checked systematically, but donors' levels deeper than 0.1 eV were 0.3 eV from measured ones on average, and anion vacancies' 0.5 eV."}, "notes": ["Charges from +3 to −1 were calculated, in a supercell of 48 atoms whose images lie 9.6 Å apart. There, at one mean-value k-point, away from Γ, VASP relaxed nine defect structures with PBEsol, and then, with r²SCAN, the best at each charge that the defect held. A relaxation stops, often at its first step in the second functional, once it is predicted to gain under 4 meV more in the first or 8 meV in the second, and that gain is counted. One that runs out of steps may have up to 50 meV left. The size correction (after Kumagai and Oba) uses a static permittivity of 12 to 21 by axis.", "Where Cu has a partly filled d or f shell, its levels are less sure, since its structures and spins are r²SCAN's, and a hybrid too can misplace such a shell.", "Only its likeliest places were calculated, so a lower one may have been missed. Only the nearest neighbours are listed, so longer bonds may be left out.", "A shallow level's depth isn't the hybrid's own, since the model takes its mass and permittivity from the study in r²SCAN.", "The remaining notes are on the crystal's structure and ground state.", "r²SCAN puts Cu's and Ag's filled d levels too high, so such a compound's gap is typically 0.6 to 1.1 eV too narrow, and can close."], "caution": "Some of these results are doubtful; see the notes after them.", "structure": {"cell": {"a": 3.735, "c": 5.997}, "sites": [["Cu", "1a", 0, 0, 0], ["Sc", "1b", "1/3", "2/3", 0.3989], ["S", "1a", 0, 0, 0.6232], ["S", "1c", "2/3", "1/3", 0.1401]], "relaxed_in": "r²SCAN", "starting_structure": "a measured one from the Crystallography Open Database"}, "values": {"host_band_gap_eV": 1.89, "stable_charges": [1, 0], "transition_levels": [{"charges": "+1/0", "above_valence_band_eV": 1.86, "below_conduction_band_eV": 0.04, "kind": "shallow donor"}]}, "ground_state": {"method": "r²SCAN", "program": "our DFT code", "energy_above_hull_meV_per_atom": 0, "magnetic_order": "none"}, "notes_on_the_results": {"notes": ["VASP then ran HSE06 on two of the defect's structures and on the perfect cell, with the atoms held. Those are the states that were stable in r²SCAN or might become so, and the hybrid hasn't tested any other charge. The valence-band top is the perfect cell's highest level, moved by r²SCAN's step from its k-point to the true top, and the gap of 1.9 eV is HSE06's by our DFT code.", "As the Fermi level rises through the gap, the defect's charge goes from +1 to 0. (+1/0) is shallow: no deeper state of its electron was found, and a hydrogen-like model with a calculated band mass of 0.79 free-electron masses binds it by roughly 0.035 eV. No negative state was found to be stable in the gap.", "Counting from the valence-band top, the study from r²SCAN's energies, in the same gap, has (+1/0) shallow, about 0.035 eV from the conduction-band bottom by a hydrogen-like model.", "At a charge of +1, it has 4 S at 2.30 to 2.34 Å and 3 Cu at 2.65 to 2.68 Å.", "In HSE06 some of the charge is in a band at a charge of 0, so that state is left out.", "These further numbers aren't settled. A state at a charge of 0 isn't counted, since some of the charge is in a band. If it is counted, then by HSE06's own states, at +1 and 0, (+1/0) lies 0.03 eV inside the conduction band. The energy of so spread an electron depends on the cell. At its one k-point, the perfect crystal's lowest empty level lies 0.32 eV above the conduction-band bottom, and the electron gains up to 0.15 eV by exchange with itself."]}, "run_times": {"this_property": ["Our DFT code, r²SCAN single point (4 atoms, 144 k-points): 5 s on 4 vCPUs (AMD EPYC).", "Our DFT code, HSE06 single point with band energies (4 atoms, 243 k-points, bands at 2 k-points): 26 s on 16 vCPUs (AMD EPYC).", "Our DFT code, r²SCAN single point with band energies (4 atoms, 288 k-points, bands at 4 k-points): 6 s on 4 vCPUs (AMD EPYC).", "Our DFT code, r²SCAN DFPT Γ-point phonons, permittivity and Born charges with their ground state (4 atoms, 243 k-points, further k-points of its own for the field's response): 38 s on 4 vCPUs (AMD EPYC).", "pydefect, finite-size charge corrections, 10 runs: 2 to 4 s each on 4 vCPUs (AMD EPYC), summing to 29 s.", "Its runs, timed or not, include those on the perfect crystal, and the semilocal search for the defect's structures."]}}